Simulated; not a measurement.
{"formula": "LaSc3Se6", "space_group": "P2_1/m", "property": "band gap under pressure", "method": {"name": "r²SCAN, from cells of slightly less and more volume with the shape and atoms relaxed, at 0 K", "program": "dft", "known_error": "In our tests of r²SCAN on nine mostly stiff crystals without moments, the gap's dE/d ln V was on average 1.0 eV from the measured one and its dE/dP 7 meV per GPa, though a soft crystal's error per GPa can be many times that."}, "caution": "Some of these results are doubtful; see the notes after them.", "values": {"gap_slope_with_pressure_meV_per_GPa": null, "gap_slope_with_log_volume_eV": null, "least_direct_gap_slope_with_log_volume_eV": null, "hydrostatic_bulk_modulus_GPa": 65.6}, "structure": {"cell": {"a": 11.262, "b": 3.996, "c": 11.454, "beta": 109.63}, "sites": [["La", "2e", 0.0533, 0.25, 0.2013], ["Sc", "2e", 0.1601, 0.25, 0.5905], ["Sc", "2e", 0.4478, 0.25, 0.3374], ["Sc", "2e", 0.6788, 0.25, 0.9974], ["Se", "2e", 0.1268, 0.25, 0.9662], ["Se", "2e", 0.3892, 0.25, 0.5555], ["Se", "2e", 0.4769, 0.25, 0.1132], ["Se", "2e", 0.7226, 0.25, 0.7661], ["Se", "2e", 0.7948, 0.25, 0.2508], ["Se", "2e", 0.9183, 0.25, 0.5851]], "relaxed_in": "r²SCAN", "starting_structure": "a calculated one from the Alexandria database"}, "ground_state": {"method": "r²SCAN", "program": "dft", "energy_above_hull_meV_per_atom": 36, "band_gap_eV": 0.68, "magnetic_order": "none"}, "notes_on_the_results": {"notes": ["With 2% less and more volume (steps of 0.02 in ln V), and the shape and atoms relaxed, the pressure changes by +1.44 and −1.19 GPa, which is a bulk modulus of 65.6 GPa. Each 1% of volume changes a by 0.49%, b by 0.33% and c by 0.26%, and the angles too.", "The r²SCAN gap changes by −45 meV when squeezed and by +29 meV when stretched. Those make no single slope. The squeezed side alone gives a dE/d ln V of 2.23 eV and the stretched side 1.47, and neither counts as a result.", "The least direct gap changes by −45 meV when squeezed and by +29 meV when stretched. Those make no single slope. The squeezed side alone gives a dE/d ln V of 2.23 eV and the stretched side 1.47, and neither counts as a result.", "The remaining notes are on the crystal's structure and ground state.", "At its size, the gap in r²SCAN is typically 20 to 40% too narrow, by our tests, and can be under half the real one."]}, "run_times": {"this_property": ["r²SCAN relaxation in a fixed cell, 9 runs (20 atoms, 84 k-points): from 31 s (3 steps) to 77 s (7 steps) on 16 vCPUs (AMD EPYC), summing to 6.6 min.", "r²SCAN single point with band energies, 3 runs (20 atoms, 48 k-points, bands at 32 k-points): 12 to 21 s each on 16 vCPUs (AMD EPYC), summing to 48 s.", "Together these used 2.0 vCPU-hours."]}}